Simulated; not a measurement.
{"formula": "C13H10BrNO", "space_group": "P-1", "property": "relaxed structure and formation energy", "method": {"name": "r²SCAN+rVV10", "program": "dft", "known_error": "On molecular and organic crystals with hydrogen in our tests, none with a Hubbard U, it put 14 formation energies 0.1 eV per atom below their measured enthalpies, and made volumes 5% too small, on average. Its competing phases and elements may have used any of our builds. Put on one zero, their energies agreed within 0.13 meV per atom in nine of ten, but about one magnetic run in fifty ended in another state."}, "notes": ["The hull is built from a list of measured and predicted phases of these elements, in the same method. Most of those were relaxed by a learned potential and then loosely by DFT, which in a few left the potential's cell as it was.", "The formation energy leaves out zero-point energy, which matters with so much hydrogen, and in our tests those of compounds rich in N–H bonds lay 0.06 to 0.19 eV per atom below their measured enthalpies.", "The cohesive energy is relative to free atoms, and not to free molecules.", "An organic compound can lie far above the hull and still keep, since its bonds change only over high barriers.", "The groups are judged by their atoms' distances, and leave out bonds to metals.", "A label such as C1 counts that element's sites, in the structure's order.", "The formation energy is relative to graphite, H₂ molecules, O₂ molecules, N₂ molecules and solid Br₂.", "Our list of phases has no other structure of this formula, so none was compared.", "In a crystal of molecules, the gap in r²SCAN+rVV10 was typically 35 to 45% narrower than by G₀W₀ in our tests."], "structure": {"cell": {"a": 5.361, "b": 7.397, "c": 13.789, "alpha": 104.55, "beta": 100.84, "gamma": 90.07}, "sites": [["C", "2i", 0.0203, 0.4236, 0.1582], ["C", "2i", 0.0762, 0.5, 0.6728], ["C", "2i", 0.1394, 0.5929, 0.7755], ["C", "2i", 0.1498, 0.6102, 0.3652], ["C", "2i", 0.2043, 0.9861, 0.6582], ["C", "2i", 0.2047, 0.0901, 0.7572], ["C", "2i", 0.2454, 0.533, 0.1964], ["C", "2i", 0.3126, 0.6259, 0.2993], ["C", "2i", 0.3788, 0.018, 0.1868], ["C", "2i", 0.3804, 0.1193, 0.2864], ["C", "2i", 0.4119, 0.881, 0.6357], ["C", "2i", 0.4123, 0.0852, 0.8334], ["C", "2i", 0.4253, 0.7715, 0.5303], ["H", "2i", 0.0315, 0.6467, 0.9224], ["H", "2i", 0.0394, 0.7237, 0.5012], ["H", "2i", 0.0416, 0.9911, 0.599], ["H", "2i", 0.0464, 0.1745, 0.7745], ["H", "2i", 0.2044, 0.5076, 0.6217], ["H", "2i", 0.2183, 0.0201, 0.1263], ["H", "2i", 0.2203, 0.2015, 0.3042], ["H", "2i", 0.315, 0.6782, 0.8035], ["H", "2i", 0.3707, 0.5492, 0.1456], ["H", "2i", 0.4862, 0.7122, 0.3279], ["O", "2i", 0.3694, 0.26, 0.497], ["N", "2i", 0.1955, 0.7096, 0.4686], ["Br", "2i", 0.4075, 0.2271, 0.9684]], "relaxed_in": "r²SCAN+rVV10", "before_relaxation": {"source": "a measured one from the Crystallography Open Database", "space_group": "P-1", "cell": {"a": 5.355, "b": 7.633, "c": 13.996, "alpha": 105.76, "beta": 100.58, "gamma": 90.09}, "sites": [["C", "2i", 0.0252, 0.4251, 0.1602], ["C", "2i", 0.0738, 0.4998, 0.6728], ["C", "2i", 0.1333, 0.5932, 0.775], ["C", "2i", 0.1473, 0.6133, 0.3654], ["C", "2i", 0.2057, 0.9879, 0.6591], ["C", "2i", 0.2083, 0.0916, 0.7581], ["C", "2i", 0.2467, 0.5368, 0.1983], ["C", "2i", 0.3091, 0.6317, 0.3007], ["C", "2i", 0.3822, 0.0232, 0.1878], ["C", "2i", 0.3855, 0.1237, 0.2871], ["C", "2i", 0.4088, 0.8807, 0.6358], ["C", "2i", 0.4141, 0.0833, 0.8331], ["C", "2i", 0.421, 0.772, 0.5301], ["H", "2i", 0.0168, 0.6381, 0.9097], ["H", "2i", 0.064, 0.726, 0.497], ["H", "2i", 0.0649, 0.9902, 0.6072], ["H", "2i", 0.072, 0.1666, 0.7739], ["H", "2i", 0.1839, 0.5131, 0.6289], ["H", "2i", 0.2435, 0.0272, 0.1354], ["H", "2i", 0.2467, 0.1963, 0.3028], ["H", "2i", 0.284, 0.6701, 0.8005], ["H", "2i", 0.3567, 0.5487, 0.1541], ["H", "2i", 0.4603, 0.708, 0.326], ["O", "2i", 0.3741, 0.2593, 0.497], ["N", "2i", 0.1913, 0.7128, 0.4689], ["Br", "2i", 0.4144, 0.2249, 0.9675]]}}, "values": {"formation_energy_eV_per_atom": -0.084, "energy_above_hull_meV_per_atom": 227, "cohesive_energy_eV_per_atom": 5.19, "band_gap_eV": 3.25, "gap_is_direct": true, "least_direct_gap_eV": 3.25, "density_g_per_cm3": 1.77, "volume_Å3_per_atom": 9.98, "magnetic_order": "none", "covalent_groups_of_non_metals_per_formula_unit": {"C13H10BrNO": 1}, "dimensions_of_bonding": 0, "is_polar": false, "nearest_neighbours_Å": {"H–N": 1.02, "C–H": 1.08, "C–O": 1.23, "C–C": 1.39, "C–Br": 1.9}, "neighbours": {"C1, C2, C3, C5, C6, C7, C8, C9 and C10": "1 H at 1.08 to 1.09 Å and 2 C at 1.39 to 1.40 Å (C–C–C 118 to 121°)", "C4": "2 C at 1.40 Å and 1 N at 1.41 Å", "C11": "3 C (2 at 1.40 and 1 at 1.49 Å)", "C12": "2 C at 1.39 Å (122° apart) and 1 Br at 1.90 Å", "C13": "1 O at 1.23 Å, 1 N at 1.36 Å and 1 C at 1.49 Å", "H1, H3, H4, H5, H6, H7, H8, H9 and H10": "1 C at 1.08 to 1.09 Å", "H2": "1 N at 1.02 Å, facing 1 O at 2.20 Å (N–H···O 156°)", "O": "1 C at 1.23 Å", "N": "1 H at 1.02 Å and 2 C at 1.36 and 1.41 Å (C–N–C 127°)", "Br": "1 C at 1.90 Å"}, "lowest_mixture_of_other_formulas": [{"formula": "C", "share_of_atoms": 0.462}, {"formula": "NH4Br", "space_group": "P-43m", "share_of_atoms": 0.231, "formation_energy_eV_per_atom": -0.6, "structure_is_from": "the Materials Project"}, {"formula": "CH4", "space_group": "I-43m", "share_of_atoms": 0.192, "formation_energy_eV_per_atom": -0.258, "structure_is_from": "the Materials Project"}, {"formula": "H2O", "space_group": "R-3", "share_of_atoms": 0.115, "formation_energy_eV_per_atom": -1.067, "structure_is_from": "the Materials Project"}], "energy_above_that_mixture_meV_per_atom": 227}, "measured": ["Measured at 100 K: a = 5.355 Å, b = 7.633 Å, c = 13.996 Å, α = 105.76°, β = 100.58° and γ = 90.09° (Fun et al., Acta Crystallographica E, 2012; COD 2234404). The relaxed volume is 3.9% smaller. In the measured cell, the relaxed fractional coordinates put every atom but H within 0.05 Å of its measured place, and every H within 0.18 Å. A measured place of H is often rough, above all where it was found with X-rays, which hardly see H and put it too near the atom that it is bonded to."], "notes_on_the_results": {"notes": ["DFT reaches this structure both by itself and after a learned potential has taken the relaxation's first steps. No distortion of lower symmetry was looked for, except any that an order of spins or orbitals brings, so the crystal may be unstable against one.", "The strongest bonds, judged by their lengths, form separate C₁₃H₁₀ONBr groups, and the shortest contact between those is H–O at 2.20 Å. Between atoms other than H it is O–N at 3.15 Å.", "No moments survive from a start with parallel spins.", "The band gap is direct, at Γ. The conduction bands are as low at a point near k = (0.44, 0.13, −0.22), to within 0.01 eV. Here k is in the reciprocal axes of the conventional cell."]}, "run_times": {"relaxation_and_ground_state": ["The learned potential PET-MAD, first guess at the structure, which DFT may not use (52 atoms): 36 s on 4 vCPUs (Intel Xeon).", "r²SCAN+rVV10 single point, 2 runs (52 atoms, spin-polarised): 10 s (20 k-points) and 11 s (24 k-points) on 16 vCPUs.", "r²SCAN+rVV10 relaxation, 4 runs (52 atoms): from 12 s (24 k-points, 2 steps) to 24 s (20 k-points, 12 steps) on 16 vCPUs, summing to 80 s.", "r²SCAN+rVV10 single point with band energies, 3 runs (52 atoms, 24 k-points): from 11 s (bands at 37 k-points) to 21 s (bands at 109 k-points) on 16 vCPUs (AMD EPYC), summing to 44 s.", "Together these used 41 vCPU-minutes."]}}